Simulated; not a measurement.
{"material": "Cu/Nb", "family": "boundaries between two metals", "design": {"metal": "Cu", "partner": "Nb"}, "subject": "The boundary between the closest-packed planes of two metals", "method": "The DFT code: r²SCAN with PAW at 420 eV and Gaussian smearing of 0.2 eV, extrapolated to none, with Fe, Co and Ni ferromagnetic. A periodic stack has five closest-packed layers of each metal, in the smallest cell of any rotation that matches within 3%, or else 5%. The learned potential PET-OMat picks the best of 16 translations and sets the stack's period, and DFT then relaxes the atoms. Co is fcc. The clean faces are slabs of eight layers.", "check_against_measurements": {"summary": "Seven pairs were compared with values from hot multilayers and particles: Ag/Ni (0.76 J/m² for epitaxial layers, Josell 1993, or 0.44, Lewis 2000, while ours is turned by 30°), Ag/Co and Ag/Fe (An 2002 and 2003), Al/Pb (Shi 2002), Cu/Co (Watanabe 2008), Cu/Fe (0.52 to 3.3, Monzen 2002 and others) and Cu/Mo (only the geometric mean of an estimate of 0.5 to 2.0, Yeom 2024). The change between two pairs was 0.19 J/m² off, against 0.51 for predicting no change, but for the two pairs that were measured lowest, ours were 4.0 and 2.1 times the values for the same planes. No pair with Au or an hcp metal was checked, and nor was the work of separation.", "properties": {"energy of the boundary between the two metals": {"bar": "missed, with an error of 0.58 in the logarithm of the ratio between two pairs, against a bar of 0.45 and 1.07 for predicting no change, though it met an easier bar of 0.30 J/m² in their difference", "least_change_taken_as_resolved": "0.3 J/m²"}}}, "limits": "The boundary is abrupt, clean and at 0 K, and whether the two metals would mix or react there isn't tested. Its rotation is the one that gives a small cell, which needn't be the lowest in energy, and a real film may choose another. The result is the mean of the stack's two boundaries.", "values": [{"property": "energy of the boundary between the two metals", "value": 0.506, "unit": "J/m²"}, {"property": "work of separation", "value": 3.273, "unit": "J/m²"}], "report": "Cu is fcc, with neighbours 2.529 Å apart in its (111) plane, whose clean face costs 1.57 J/m².\nNb is bcc, with neighbours 2.861 Å apart in its (110) plane, whose clean face costs 2.21 J/m².\nThe joint's cell sets 17 Cu against 12 Nb in each of five layers. To fit, their closest-packed rows are turned 15° apart, and they share a mismatch of 2.6%. The learned potential PET-OMat found and first relaxed its structure, and r²SCAN in the DFT code relaxed its atoms further if its forces asked for that. The stack's period is the potential's, and DFT's stress corrects the energy for it.\nAt 0 K the boundary costs 0.51 J/m² over the equally strained crystals. Parting it into the two unstrained, clean faces takes 3.27 J/m².", "cells": [{"cell": "periodic stack of the two metals", "k_mesh": [6, 3, 2], "energy_eV": -837466.4472298628, "stress_GPa": [[0.8202, -0.3059, 0.1116], [-0.3059, 0.992, 0.0231], [0.1116, 0.0231, -0.3485]], "total_site_moment_bohr_magnetons": 0.0, "start_made_by": "relaxation in the learned potential PET-OMat", "start_angstrom": {"symbols": ["Cu", "Cu", "Cu", "Cu", "Cu", "Cu", "Cu", "Cu", "Cu", "Cu", "Cu", "Cu", "Cu", "Cu", "Cu", "Cu", "Cu", "Cu", "Cu", "Cu", "Cu", "Cu", "Cu", "Cu", "Cu", "Cu", "Cu", "Cu", "Cu", "Cu", "Cu", "Cu", "Cu", "Cu", "Cu", "Cu", "Cu", "Cu", "Cu", "Cu", "Cu", "Cu", "Cu", "Cu", "Cu", "Cu", "Cu", "Cu", "Cu", "Cu", "Cu", "Cu", "Cu", "Cu", "Cu", "Cu", "Cu", "Cu", "Cu", "Cu", "Cu", "Cu", "Cu", "Cu", "Cu", "Cu", "Cu", "Cu", "Cu", "Cu", "Cu", "Cu", "Cu", "Cu", "Cu", "Cu", "Cu", "Cu", "Cu", "Cu", "Cu", "Cu", "Cu", "Cu", "Cu", "Nb", "Nb", "Nb", "Nb", "Nb", "Nb", "Nb", "Nb", "Nb", "Nb", "Nb", "Nb", "Nb", "Nb", "Nb", "Nb", "Nb", "Nb", "Nb", "Nb", "Nb", "Nb", "Nb", "Nb", "Nb", "Nb", "Nb", "Nb", "Nb", "Nb", "Nb", "Nb", "Nb", "Nb", "Nb", "Nb", "Nb", "Nb", "Nb", "Nb", "Nb", "Nb", "Nb", "Nb", "Nb", "Nb", "Nb", "Nb", "Nb", "Nb", "Nb", "Nb", "Nb", "Nb", "Nb", "Nb", "Nb", "Nb", "Nb", "Nb"], "cell": [[6.64909, 0.0, 0.0], [0.238985, 14.044238, 0.0], [0.505698, -0.771339, 22.217278]], "positions": [[4.816734, 13.162064, 0.009876], [5.232464, 11.820577, 2.016389], [5.722447, 10.480089, 4.096999], [4.710932, 13.24238, 6.224261], [5.331382, 11.869022, 8.323255], [6.777135, 11.573352, -0.119088], [7.127665, 10.19362, 1.982817], [7.632399, 8.866454, 4.178053], [6.665267, 11.581469, 6.150063], [7.311796, 10.239075, 8.434589], [2.38031, 12.489439, -0.076342], [2.842823, 11.035027, 1.982657], [3.351816, 9.673522, 4.140638], [2.38109, 12.452627, 6.113113], [2.959002, 11.198664, 8.201946], [4.208195, 10.766599, -0.17077], [4.745673, 9.37799, 2.035542], [5.269734, 8.030438, 4.202766], [4.324044, 10.781045, 6.178241], [4.796021, 9.494749, 8.375111], [6.034095, 9.108143, -0.139585], [6.68659, 7.762957, 2.129975], [7.208027, 6.37613, 4.156855], [6.227197, 9.152535, 6.289627], [6.582344, 7.770153, 8.384155], [1.913754, 9.850545, -0.107027], [2.383273, 8.566783, 2.096326], [2.904812, 7.208614, 4.187528], [1.956447, 9.969321, 6.249621], [2.49095, 8.584665, 8.459172], [3.757821, 8.144994, 0.072984], [4.328718, 6.891178, 2.15665], [4.850291, 5.530126, 4.161152], [3.860157, 8.313007, 6.296277], [4.324197, 6.870447, 8.364991], [5.778421, 6.609743, 0.1806], [6.287581, 5.221438, 2.101317], [6.782135, 3.872391, 4.133203], [5.780022, 6.648718, 6.245244], [6.359598, 5.197317, 8.21608], [1.374927, 7.485304, -0.031002], [1.993784, 6.104024, 2.057495], [2.501179, 4.714392, 4.0958], [1.473405, 7.527355, 6.255701], [1.892473, 6.183757, 8.253261], [3.47685, 5.760968, -0.106702], [3.92845, 4.419582, 1.99521], [4.422219, 3.060569, 4.113209], [3.410568, 5.839141, 6.215179], [3.961425, 4.521667, 8.296517], [5.400587, 4.134334, -0.199995], [5.83384, 2.771436, 1.995838], [6.332581, 1.429807, 4.152311], [5.358848, 4.155457, 6.206293], [5.869557, 2.831173, 8.445886], [1.109725, 5.040364, -0.007585], [1.542128, 3.598922, 2.029068], [2.042844, 2.242592, 4.174147], [1.089123, 4.992915, 6.16204], [1.712254, 3.650701, 8.281116], [2.923309, 3.306063, -0.07535], [3.440234, 1.955459, 2.0922], [3.964394, 0.587607, 4.188556], [3.02572, 3.347397, 6.198064], [3.549227, 1.986636, 8.367903], [4.760338, 1.641138, 0.021396], [5.376931, 0.305729, 2.124692], [5.907, -1.075567, 4.124882], [4.924727, 1.701664, 6.257549], [5.368804, 0.247792, 8.289983], [0.584893, 2.478865, -0.169766], [1.107781, 1.149159, 2.077211], [1.615914, -0.227572, 4.116308], [0.631892, 2.531962, 6.291709], [1.045451, 1.167256, 8.477308], [2.502624, 0.795237, -0.025264], [3.056877, -0.531913, 2.059447], [3.562796, -1.905621, 4.084702], [2.536359, 0.88522, 6.285781], [2.981606, -0.447311, 8.381366], [0.109895, 0.106332, 0.077774], [0.685786, -1.348934, 2.036335], [1.195558, -2.729961, 4.075692], [0.181089, 0.076961, 6.179373], [0.707837, -1.325767, 8.08692], [7.722505, 17.50375, 10.687176], [7.78554, 15.155775, 12.941673], [7.87792, 17.509566, 15.24562], [7.887205, 15.155767, 17.565682], [7.921011, 17.489777, 19.804896], [4.472749, 17.466356, 10.680761], [4.454598, 15.155795, 12.935368], [4.550916, 17.503015, 15.246497], [4.573675, 15.162241, 17.567905], [4.628083, 17.498207, 19.791815], [6.105527, 15.175901, 10.690581], [6.087951, 12.823767, 12.917311], [6.172922, 15.154375, 15.25083], [6.184904, 12.822014, 17.578519], [6.322632, 15.16272, 19.814841], [7.730379, 12.830497, 10.630438], [7.708904, 10.487853, 12.93076], [7.798678, 12.818199, 15.249435], [7.795274, 10.478634, 17.558623], [7.926834, 12.775787, 19.837585], [2.756847, 15.159709, 10.709799], [2.76077, 12.812315, 12.920176], [2.850481, 15.159949, 15.250021], [2.866967, 12.817368, 17.576132], [2.925027, 15.193603, 19.813278], [4.391669, 12.818389, 10.669622], [4.388059, 10.480526, 12.927733], [4.476763, 12.821752, 15.2504], [4.488344, 10.478685, 17.560465], [4.497612, 12.846679, 19.83072], [6.001843, 10.480755, 10.700766], [6.020338, 8.139858, 12.940053], [6.09968, 10.484852, 15.246822], [6.099211, 8.13091, 17.569622], [6.137975, 10.476481, 19.785076], [7.680412, 8.139179, 10.711891], [7.633595, 5.79776, 12.919932], [7.71524, 8.134768, 15.252118], [7.711392, 5.794388, 17.579871], [7.806679, 8.133359, 19.797596], [2.671188, 10.44692, 10.659707], [2.67906, 8.139433, 12.939933], [2.774192, 10.482683, 15.247378], [2.768705, 8.137685, 17.570969], [2.848666, 10.459434, 19.813398], [4.313746, 8.159503, 10.686576], [4.302162, 5.80094, 12.922661], [4.391943, 8.138481, 15.250852], [4.390102, 5.804458, 17.576221], [4.46862, 8.174778, 19.838598], [5.890188, 5.843871, 10.659501], [5.924915, 3.462344, 12.932019], [6.015471, 5.802317, 15.247748], [6.018096, 3.461636, 17.556111], [6.035696, 5.789743, 19.858612], [2.677491, 5.771046, 10.666529], [2.588142, 3.456513, 12.929912], [2.687443, 5.797594, 15.248113], [2.696402, 3.461406, 17.561968], [2.756592, 5.78772, 19.828573]]}, "relaxed_by_dft_angstrom": {"symbols": ["Cu", "Cu", "Cu", "Cu", "Cu", "Cu", "Cu", "Cu", "Cu", "Cu", "Cu", "Cu", "Cu", "Cu", "Cu", "Cu", "Cu", "Cu", "Cu", "Cu", "Cu", "Cu", "Cu", "Cu", "Cu", "Cu", "Cu", "Cu", "Cu", "Cu", "Cu", "Cu", "Cu", "Cu", "Cu", "Cu", "Cu", "Cu", "Cu", "Cu", "Cu", "Cu", "Cu", "Cu", "Cu", "Cu", "Cu", "Cu", "Cu", "Cu", "Cu", "Cu", "Cu", "Cu", "Cu", "Cu", "Cu", "Cu", "Cu", "Cu", "Cu", "Cu", "Cu", "Cu", "Cu", "Cu", "Cu", "Cu", "Cu", "Cu", "Cu", "Cu", "Cu", "Cu", "Cu", "Cu", "Cu", "Cu", "Cu", "Cu", "Cu", "Cu", "Cu", "Cu", "Cu", "Nb", "Nb", "Nb", "Nb", "Nb", "Nb", "Nb", "Nb", "Nb", "Nb", "Nb", "Nb", "Nb", "Nb", "Nb", "Nb", "Nb", "Nb", "Nb", "Nb", "Nb", "Nb", "Nb", "Nb", "Nb", "Nb", "Nb", "Nb", "Nb", "Nb", "Nb", "Nb", "Nb", "Nb", "Nb", "Nb", "Nb", "Nb", "Nb", "Nb", "Nb", "Nb", "Nb", "Nb", "Nb", "Nb", "Nb", "Nb", "Nb", "Nb", "Nb", "Nb", "Nb", "Nb", "Nb", "Nb", "Nb", "Nb", "Nb", "Nb"], "cell": [[6.64909, 0.0, 0.0], [0.238985, 14.044238, 0.0], [0.505698, -0.771339, 22.217278]], "positions": [[4.832958, 13.157112, 0.007346], [5.238672, 11.819319, 2.018349], [5.724149, 10.480232, 4.096607], [4.708542, 13.242014, 6.210962], [5.333397, 11.87732, 8.294491], [6.789765, 11.55564, -0.113597], [7.130978, 10.1928, 1.996079], [7.631665, 8.866521, 4.178309], [6.664406, 11.578786, 6.137627], [7.32021, 10.246644, 8.392093], [2.388974, 12.487114, -0.048587], [2.843197, 11.032386, 1.999963], [3.351836, 9.673329, 4.140395], [2.380224, 12.45715, 6.099836], [2.956935, 11.208942, 8.174964], [4.200185, 10.761245, -0.13179], [4.744473, 9.378369, 2.055488], [5.269973, 8.030833, 4.200866], [4.323321, 10.782352, 6.163018], [4.793489, 9.511157, 8.350181], [6.026908, 9.100972, -0.099949], [6.687341, 7.766474, 2.141904], [7.207382, 6.377007, 4.15751], [6.224587, 9.153406, 6.277267], [6.569005, 7.78624, 8.377229], [1.917027, 9.832489, -0.080141], [2.38485, 8.563951, 2.111473], [2.902568, 7.208966, 4.191325], [1.958342, 9.969244, 6.229158], [2.499672, 8.587683, 8.419239], [3.763786, 8.13327, 0.102096], [4.330607, 6.886322, 2.17363], [4.849818, 5.528704, 4.162445], [3.860249, 8.314128, 6.278676], [4.316544, 6.869595, 8.333264], [5.78378, 6.598184, 0.211359], [6.29221, 5.214328, 2.114449], [6.78305, 3.871388, 4.134343], [5.775215, 6.650215, 6.234904], [6.359264, 5.198646, 8.186052], [1.37197, 7.476919, -0.005787], [1.996304, 6.104285, 2.069727], [2.501888, 4.714073, 4.094014], [1.467543, 7.528882, 6.253004], [1.875857, 6.189914, 8.254742], [3.469735, 5.761994, -0.078016], [3.931105, 4.417428, 2.00771], [4.424595, 3.060735, 4.111825], [3.40295, 5.838789, 6.205948], [3.967289, 4.52188, 8.268688], [5.38862, 4.129551, -0.166], [5.83538, 2.767635, 2.01441], [6.33306, 1.430092, 4.150833], [5.357478, 4.15517, 6.190963], [5.880538, 2.835859, 8.408545], [1.107268, 5.030445, 0.008252], [1.544539, 3.596019, 2.042442], [2.04154, 2.242097, 4.175568], [1.090968, 4.994878, 6.150057], [1.723577, 3.656715, 8.247657], [2.916777, 3.300477, -0.053036], [3.438429, 1.954952, 2.111476], [3.964526, 0.587664, 4.190034], [3.02843, 3.346837, 6.178444], [3.556194, 1.992351, 8.342837], [4.749429, 1.635405, 0.053661], [5.376324, 0.303145, 2.136358], [5.908959, -1.076576, 4.123281], [4.923097, 1.704694, 6.242633], [5.36794, 0.26137, 8.270963], [0.574789, 2.475543, -0.129594], [1.110729, 1.149176, 2.092905], [1.617926, -0.227119, 4.115877], [0.630973, 2.535298, 6.273916], [1.058919, 1.172439, 8.444979], [2.496345, 0.792759, 0.00357], [3.065754, -0.533132, 2.068898], [3.565825, -1.906607, 4.082132], [2.53401, 0.886083, 6.275127], [2.988307, -0.452005, 8.357895], [0.109946, 0.105709, 0.106831], [0.691428, -1.35118, 2.044808], [1.196236, -2.729701, 4.078533], [0.176748, 0.083679, 6.166383], [0.699745, -1.312068, 8.059603], [7.756644, 17.502582, 10.649371], [7.808093, 15.159257, 12.956235], [7.875782, 17.51196, 15.248393], [7.85864, 15.147676, 17.552011], [7.889326, 17.481277, 19.832765], [4.516759, 17.478084, 10.657366], [4.47714, 15.156527, 12.943631], [4.554865, 17.500887, 15.249454], [4.544298, 15.167584, 17.561187], [4.60337, 17.50336, 19.819939], [6.146252, 15.182666, 10.663244], [6.110222, 12.830109, 12.924228], [6.17085, 15.151147, 15.250517], [6.149713, 12.82035, 17.56643], [6.289486, 15.162822, 19.854786], [7.782705, 12.827705, 10.581868], [7.737314, 10.491896, 12.939821], [7.794423, 12.816829, 15.246094], [7.758073, 10.475395, 17.543277], [7.876207, 12.771476, 19.875378], [2.789452, 15.159508, 10.680687], [2.784879, 12.806135, 12.931038], [2.842348, 15.161768, 15.249377], [2.834082, 12.818484, 17.558895], [2.881311, 15.181719, 19.837153], [4.425828, 12.820268, 10.649404], [4.418662, 10.475843, 12.941118], [4.468371, 12.822467, 15.246133], [4.451946, 10.483222, 17.546316], [4.451732, 12.846713, 19.855727], [6.042989, 10.480259, 10.672278], [6.051728, 8.143371, 12.952183], [6.095402, 10.484508, 15.244323], [6.068866, 8.128547, 17.557561], [6.08559, 10.473467, 19.813467], [7.728937, 8.146387, 10.682228], [7.661151, 5.799921, 12.930051], [7.713978, 8.133013, 15.25244], [7.69227, 5.788644, 17.57422], [7.763385, 8.138644, 19.824892], [2.732184, 10.442892, 10.622353], [2.709131, 8.135525, 12.951496], [2.770123, 10.482666, 15.244697], [2.736865, 8.141709, 17.555678], [2.791607, 10.46786, 19.838711], [4.367943, 8.147885, 10.659399], [4.327985, 5.798113, 12.939891], [4.389607, 8.136692, 15.252027], [4.369554, 5.812746, 17.566321], [4.414592, 8.177641, 19.875638], [5.935646, 5.845174, 10.624949], [5.949589, 3.469204, 12.947324], [6.013792, 5.802373, 15.251757], [5.997062, 3.459846, 17.542503], [6.001595, 5.798067, 19.912975], [2.720094, 5.772145, 10.639173], [2.613778, 3.452052, 12.937691], [2.690531, 5.795988, 15.251858], [2.675969, 3.461282, 17.555381], [2.732845, 5.794113, 19.850366]]}}], "run_times": ["r²SCAN equation of state in the DFT code, 2 runs (1 atoms): 15 to 16 s each on 16 vCPUs (Intel Xeon).", "search for the joint's structure with the learned potential PET-OMat (145 atoms): 61 s on 16 vCPUs (AMD EPYC).", "r²SCAN relaxation (145 atoms): 2,011 s on 60 vCPUs (Intel Xeon).", "r²SCAN energy of the strained crystal, 4 runs (1 atoms): 12 to 154 s each on 16 vCPUs (AMD EPYC, Intel Xeon).", "r²SCAN relaxation, 2 runs (8 atoms): 19 to 29 s each on 16 vCPUs (AMD EPYC, Intel Xeon)."]}